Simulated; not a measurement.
{"formula": "Cs2AcPuO6", "space_group": "Fm-3m", "property": "refractive index and optical absorption", "method": {"name": "r²SCAN by independent particles, moved to HSE06's gap, without excitons, local fields, phonons or spin–orbit coupling", "program": "dft", "known_error": "We have no test on magnets, and in our tests on 54 other crystals with direct gaps over 1.2 eV, it missed the refractive index measured below the gap by 3% on average."}, "notes": ["In a magnet one shift for all transitions is crude, and those within an ion's own shell, which colour many such crystals, are missing. With Pu, spin–orbit coupling could lower the edge by anything from almost nothing to about 1.2 eV, and no value from this spectrum is corrected for that. If p, d or f levels of Pu form a band edge, spin–orbit coupling mixes them, which can brighten a weak or forbidden transition, though not one that parity forbids. r²SCAN misplaces the f levels of Pu, so the transitions from or to them are unreliable.", "Spin–orbit coupling, which is left out, splits a partly filled f shell, and may change the gap and this spectrum markedly.", "The onsets share the error of HSE06's gap. We have no test on such magnets, and in our tests on four magnetic dioxides of actinides HSE06 missed the measured gap by 0.3 eV on average.", "The remaining notes are on the crystal's structure and ground state.", "A partly filled 5f shell has several states in r²SCAN, and a calculation can end in one that is up to 0.1 eV per atom above the lowest, with another gap and another ranking of the magnetic orders.", "r²SCAN puts the filled 5f levels of plutonium too high and the empty ones too low, so the real gap may be much wider than r²SCAN's, as it was by 1.5 to 2 eV in our tests of three dioxides.", "With spin–orbit coupling a gap in r²SCAN is usually too narrow, so it needn't be nearer the real one than the gap without.", "r²SCAN can choose the wrong magnetic order, or give one to a crystal that really has none."], "caution": "Some of these results are doubtful; see the notes after them.", "structure": {"cell": {"a": 9.061}, "sites": [["Cs", "8c", 0.25, 0.25, 0.25], ["Ac", "4a", 0, 0, 0], ["Pu", "4b", 0.5, 0.5, 0.5], ["O", "24e", 0.2773, 0, 0]], "relaxed_in": "r²SCAN", "starting_structure": "a calculated one from the Alexandria database"}, "values": {"refractive_index_at_long_wavelengths": 2.13, "electronic_permittivity": 4.54, "refractive_index_at_589_nm": 2.24, "abbe_number": 12, "onset_of_direct_absorption_at_1_per_μm_eV": 3.32, "onset_above_band_gap_eV": 0.29, "onset_of_direct_absorption_at_10_per_μm_eV": 3.41, "direct_absorption_at_589_nm_per_μm": 0, "efficiency_of_an_ideal_solar_cell_0.5_μm_thick_by_direct_absorption_percent": 2.1}, "ground_state": {"method": "r²SCAN", "program": "dft", "energy_above_hull_meV_per_atom": 0, "magnetic_order": "antiferromagnetic"}, "notes_on_the_results": {"notes": ["Every transition is moved up by 1.10 eV, which makes the least direct gap 3.05 eV, as in HSE06. The band gap in HSE06 is 3.03 eV, and without phonons nothing is absorbed between the two.", "The transition across r²SCAN's least direct gap is forbidden or nearly so: its Kane energy 2|p|²/m is under 0.01 eV. The first transition at that point whose mean Kane energy is 1 eV or more lies 2.53 eV higher.", "The polarisations' onsets lie close together: their spread, from where one reaches 1 per μm to where all do, is 0.01 eV.", "Up to 10 eV, the mean ε₂, smoothed by 0.1 eV, has 6 peaks, of which the lowest in energy and the most prominent are 4.9 at 3.7 eV, 7.6 at 5.8 eV, 4.3 at 6.8 eV and 3.3 at 8.3 eV.", "Sunlight (AM1.5G) offers 1.7 mA/cm² above the band gap of 3.03 eV, of which a film 500 nm thick on a mirror, with no reflection at its front, absorbs 0.8. With only the radiative loss of a perfect absorber with that gap, a film's efficiency would be 2.1%.", "The order of its spins splits polarisations that the given structure makes alike, so the spread of the onsets is unsure, and the birefringence may owe something to that order.", "The remaining notes are on the crystal's structure and ground state.", "The ground state's moments on plutonium are the spins alone, without the orbital moments that spin–orbit coupling brings. The real moments on plutonium, and their order, may be quite different, or they may vanish."]}, "run_times": {"this_property": ["HSE06 single point with band energies, 2 runs (20 atoms, 16 k-points, bands at 2 k-points, spin-polarised): 2.3 to 2.7 min each on 32 vCPUs (AMD EPYC).", "PBEsol+U single point, 2 runs (20 atoms, 16 k-points, spin-polarised): 11 to 12 s each on 4 vCPUs (AMD EPYC).", "PBEsol+U search for the lowest filling of the orbitals (20 atoms, 16 k-points, spin-polarised, light settings): 24 s on 4 vCPUs (AMD EPYC).", "r²SCAN single point with independent-particle optics, 2 runs (20 atoms, 108 k-points, spin-polarised): 22 s (1 k-point for the optics, 80 empty bands) and 8.5 min (121 empty bands, k·p interpolation between the k-points) on 16 vCPUs (AMD EPYC).", "Together these used 5.1 vCPU-hours."]}}